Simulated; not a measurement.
{"formula": "Sr4Zr4O11", "space_group": "Pm", "property": "Raman spectrum", "method": {"name": "harmonic modes at Γ, from force constants, Born charges and Raman tensors by perturbation theory in r²SCAN, with Placzek's formula for a powder's areas at 532 nm and 300 K, off resonance", "program": "The DFT code, with our own scripts for the modes, their symmetries and their areas", "known_error": "In our tests on 40 insulators, half of 110 measured Raman lines were met within 1.4%, and nine in ten within 7%."}, "notes": ["Strongest means of largest area. Widths aren't calculated, and a narrow line may stand taller.", "Only a few kinds of bond are examined in naming a mode's motion, so it may also stretch others.", "Polar modes are given at their transverse frequencies, with only the Raman area that is scattered within about 15 cm⁻¹ of those. Their longitudinal and oblique waves scatter at other frequencies, and are left out of the lines, the total and the shares."], "caution": "Some of these results are doubtful; see the notes after them.", "structure": {"cell": {"a": 5.8, "b": 8.219, "c": 5.841, "beta": 90.09}, "sites": [["Sr", "1a", 0, 0, 0], ["Sr", "1a", 0.4911, 0, 0.5046], ["Sr", "1b", 0.4974, 0.5, 0.4575], ["Sr", "1b", 0.9775, 0.5, 0.942], ["Zr", "2c", 0.4949, 0.2492, 0.9752], ["Zr", "2c", 0.9938, 0.2507, 0.4728], ["O", "1a", 0.5713, 0, 0.9492], ["O", "1a", 0.9277, 0, 0.4508], ["O", "1b", 0.0622, 0.5, 0.492], ["O", "2c", 0.2116, 0.2134, 0.7583], ["O", "2c", 0.2835, 0.2164, 0.2567], ["O", "2c", 0.7112, 0.2834, 0.6877], ["O", "2c", 0.7797, 0.2866, 0.1867]], "relaxed_in": "r²SCAN", "starting_structure": "a calculated one from the Open Quantum Materials Database"}, "values": {"lines_allowed_by_symmetry": 54, "strongest_line_cm-1": null, "strongest_line_percent_of_area": null, "strongest_line_efficiency_1e-9_per_cm_per_sr": null, "total_efficiency_1e-9_per_cm_per_sr": null, "lines": [{"frequency_cm-1": 87, "symmetry": "A′", "area_percent_of_strongest": null, "kinetic_energy_and_motion": "Sr 62%, O 32%"}, {"frequency_cm-1": 93, "symmetry": "A′", "area_percent_of_strongest": null, "kinetic_energy_and_motion": "Sr 61%, O 32%"}, {"frequency_cm-1": 93, "symmetry": "A″", "area_percent_of_strongest": null, "kinetic_energy_and_motion": "Sr 67%, Zr 20%"}, {"frequency_cm-1": 96, "symmetry": "A′", "area_percent_of_strongest": null, "kinetic_energy_and_motion": "Sr 74%, O 17%"}, {"frequency_cm-1": 102, "symmetry": "A′", "area_percent_of_strongest": null, "kinetic_energy_and_motion": "Sr 94%"}, {"frequency_cm-1": 108, "symmetry": "A″", "area_percent_of_strongest": null, "kinetic_energy_and_motion": "O 41%, Zr 41%, Sr 19%"}, {"frequency_cm-1": 109, "symmetry": "A′", "area_percent_of_strongest": null, "kinetic_energy_and_motion": "Sr 84%"}, {"frequency_cm-1": 119, "symmetry": "A″", "area_percent_of_strongest": null, "kinetic_energy_and_motion": "Zr 46%, Sr 31%, O 23%"}, {"frequency_cm-1": 125, "symmetry": "A″", "area_percent_of_strongest": null, "kinetic_energy_and_motion": "Sr 69%, O 24%"}, {"frequency_cm-1": 132, "symmetry": "A″", "area_percent_of_strongest": null, "kinetic_energy_and_motion": "O 53%, Sr 28%, Zr 19%"}, {"frequency_cm-1": 133, "symmetry": "A″", "area_percent_of_strongest": null, "kinetic_energy_and_motion": "Zr 40%, O 30%, Sr 30%"}, {"frequency_cm-1": 133, "symmetry": "A′", "area_percent_of_strongest": null, "kinetic_energy_and_motion": "O 54%, Sr 42%"}, {"frequency_cm-1": 136, "symmetry": "A′", "area_percent_of_strongest": null, "kinetic_energy_and_motion": "Sr 87%"}, {"frequency_cm-1": 141, "symmetry": "A′", "area_percent_of_strongest": null, "kinetic_energy_and_motion": "Sr 55%, O 35%"}, {"frequency_cm-1": 147, "symmetry": "A′", "area_percent_of_strongest": null, "kinetic_energy_and_motion": "O 60%, Sr 30%"}, {"frequency_cm-1": 149, "symmetry": "A″", "area_percent_of_strongest": null, "kinetic_energy_and_motion": "Zr 78%, Sr 19%"}, {"frequency_cm-1": 155, "symmetry": "A″", "area_percent_of_strongest": null, "kinetic_energy_and_motion": "Sr 71%, Zr 18%"}, {"frequency_cm-1": 164, "symmetry": "A′", "area_percent_of_strongest": null, "kinetic_energy_and_motion": "Sr 66%, O 32%"}, {"frequency_cm-1": 178, "symmetry": "A′", "area_percent_of_strongest": null, "kinetic_energy_and_motion": "Zr 62%, O 27%"}, {"frequency_cm-1": 192, "symmetry": "A′", "area_percent_of_strongest": null, "kinetic_energy_and_motion": "Zr 49%, O 45%"}, {"frequency_cm-1": 192, "symmetry": "A″", "area_percent_of_strongest": null, "kinetic_energy_and_motion": "O 81%, Zr 19%"}, {"frequency_cm-1": 202, "symmetry": "A′", "area_percent_of_strongest": null, "kinetic_energy_and_motion": "O 76%, Zr 21%"}, {"frequency_cm-1": 214, "symmetry": "A′", "area_percent_of_strongest": null, "kinetic_energy_and_motion": "O 72%, Zr 22%"}, {"frequency_cm-1": 218, "symmetry": "A″", "area_percent_of_strongest": null, "kinetic_energy_and_motion": "Zr 53%, O 40%"}, {"frequency_cm-1": 227, "symmetry": "A′", "area_percent_of_strongest": null, "kinetic_energy_and_motion": "O 66%, Zr 27%"}, {"frequency_cm-1": 227, "symmetry": "A″", "area_percent_of_strongest": null, "kinetic_energy_and_motion": "O 70%, Zr 27%"}, {"frequency_cm-1": 237, "symmetry": "A″", "area_percent_of_strongest": null, "kinetic_energy_and_motion": "O 69%, Zr 27%"}, {"frequency_cm-1": 247, "symmetry": "A′", "area_percent_of_strongest": null, "kinetic_energy_and_motion": "O 74%, Zr 21%"}, {"frequency_cm-1": 255, "symmetry": "A′", "area_percent_of_strongest": null, "kinetic_energy_and_motion": "O 82%"}, {"frequency_cm-1": 270, "symmetry": "A′", "area_percent_of_strongest": null, "kinetic_energy_and_motion": "O 52%, Zr 41%"}, {"frequency_cm-1": 273, "symmetry": "A″", "area_percent_of_strongest": null, "kinetic_energy_and_motion": "O 92%"}, {"frequency_cm-1": 296, "symmetry": "A″", "area_percent_of_strongest": null, "kinetic_energy_and_motion": "O 92%"}, {"frequency_cm-1": 297, "symmetry": "A′", "area_percent_of_strongest": null, "kinetic_energy_and_motion": "O 85%"}, {"frequency_cm-1": 308, "symmetry": "A′", "area_percent_of_strongest": null, "kinetic_energy_and_motion": "O 52%, Zr 48%"}, {"frequency_cm-1": 314, "symmetry": "A″", "area_percent_of_strongest": null, "kinetic_energy_and_motion": "Zr 77%, O 22%"}, {"frequency_cm-1": 321, "symmetry": "A″", "area_percent_of_strongest": null, "kinetic_energy_and_motion": "Zr 76%, O 24%"}, {"frequency_cm-1": 331, "symmetry": "A′", "area_percent_of_strongest": null, "kinetic_energy_and_motion": "O 57%, Zr 40%"}, {"frequency_cm-1": 352, "symmetry": "A′", "area_percent_of_strongest": null, "kinetic_energy_and_motion": "O 75%, Zr 23%"}, {"frequency_cm-1": 367, "symmetry": "A′", "area_percent_of_strongest": null, "kinetic_energy_and_motion": "O 71%, Zr 24%"}, {"frequency_cm-1": 384, "symmetry": "A′", "area_percent_of_strongest": null, "kinetic_energy_and_motion": "O 77%, Zr 21%"}, {"frequency_cm-1": 398, "symmetry": "A″", "area_percent_of_strongest": null, "kinetic_energy_and_motion": "O 99%"}, {"frequency_cm-1": 430, "symmetry": "A′", "area_percent_of_strongest": null, "kinetic_energy_and_motion": "O 100%"}, {"frequency_cm-1": 440, "symmetry": "A′", "area_percent_of_strongest": null, "kinetic_energy_and_motion": "O 67%, Zr 33%"}, {"frequency_cm-1": 465, "symmetry": "A″", "area_percent_of_strongest": null, "kinetic_energy_and_motion": "O 98%; stretches Zr–O"}, {"frequency_cm-1": 465, "symmetry": "A″", "area_percent_of_strongest": null, "kinetic_energy_and_motion": "O 99%; stretches Zr–O"}, {"frequency_cm-1": 482, "symmetry": "A′", "area_percent_of_strongest": null, "kinetic_energy_and_motion": "O 98%; stretches Zr–O"}, {"frequency_cm-1": 482, "symmetry": "A″", "area_percent_of_strongest": null, "kinetic_energy_and_motion": "O 99%; stretches Zr–O"}, {"frequency_cm-1": 495, "symmetry": "A″", "area_percent_of_strongest": null, "kinetic_energy_and_motion": "O 99%; stretches Zr–O"}, {"frequency_cm-1": 496, "symmetry": "A′", "area_percent_of_strongest": null, "kinetic_energy_and_motion": "O 99%; stretches Zr–O"}, {"frequency_cm-1": 546, "symmetry": "A″", "area_percent_of_strongest": null, "kinetic_energy_and_motion": "O 100%; stretches Zr–O"}, {"frequency_cm-1": 550, "symmetry": "A′", "area_percent_of_strongest": null, "kinetic_energy_and_motion": "O 100%; stretches Zr–O"}, {"frequency_cm-1": 636, "symmetry": "A″", "area_percent_of_strongest": null, "kinetic_energy_and_motion": "O 99%; stretches Zr–O"}, {"frequency_cm-1": 758, "symmetry": "A′", "area_percent_of_strongest": null, "kinetic_energy_and_motion": "O 100%; stretches Zr–O"}, {"frequency_cm-1": 778, "symmetry": "A″", "area_percent_of_strongest": null, "kinetic_energy_and_motion": "O 100%; stretches Zr–O"}], "optical_modes_by_where_symmetry_allows_them": {"Raman and infrared": "30A′ + 24A″"}, "mean_electronic_permittivity": 6.63}, "ground_state": {"method": "r²SCAN", "program": "dft", "energy_above_hull_meV_per_atom": 57, "magnetic_order": "none"}, "notes_on_the_results": {"notes": ["In r²SCAN the crystal has almost no gap, so any laser would be in resonance.", "In r²SCAN the least direct gap is only 0.32 eV, under our limit of 0.7 eV, below which a response of third order depends strongly on the gap, and may not be converged. So the lines' areas are unsettled, and nothing that rests on them counts as a value.", "By the unsettled areas, the line of largest area, at 352 cm⁻¹ and of symmetry A′, has an efficiency of 23625 × 10⁻⁹ per cm and steradian, and 15% of the area of all the transverse lines. Together, they have 159052 × 10⁻⁹ per cm and steradian.", "In the vibration at 352 cm⁻¹, with the largest move of an atom taken as 0.1 Å, the first-order changes of length include −0.02 to +0.03 Å for Zr–O (2.07 to 2.12 Å long, and changing most at 2.09) and −0.10 to +0.03 Å for Sr–O (2.50 to 2.92 Å long, and changing most at 2.53).", "For the three strongest lines by the unsettled areas, the sites with at least 15% of the kinetic energy are: O3 (48%) and Zr2 (15%) in the A′ line at 352 cm⁻¹; Zr2 (23%), O6 (20%), O7 (17%) and O4 (15%) in the A′ line at 440 cm⁻¹; O5 (31%), O4 (25%), O7 (25%) and O6 (19%) in the A′ line at 550 cm⁻¹. An element's sites are numbered in the structure's order.", "With a least direct gap of only 0.32 eV in r²SCAN, the Raman strengths are rough, and in our test a gap of 1.2 eV gave ZnO the wrong strongest line. They grow fast as a gap narrows, so any error in the gap shows in them, and a laser of 2.33 eV that is near the real gap, or above it, gives other strengths, by resonance.", "A separate calculation of its harmonic spectrum, by frozen waves, found no imaginary mode at its own wavevectors.", "The remaining notes are on the crystal's structure and ground state.", "In r²SCAN, a gap as narrow as this crystal's is often half the real one, or less."]}, "run_times": {"this_property": ["r²SCAN DFPT Γ-point phonons, permittivity and Born charges with their ground state (19 atoms, 150 k-points, further k-points of its own for the field's response): 6.3 min on 16 vCPUs (AMD EPYC).", "r²SCAN DFPT Raman tensors and χ⁽²⁾ with their ground state (19 atoms, 48 k-points, 384-point k-mesh for the density and further k-points of its own for the field's response): 18 min on 16 vCPUs (AMD EPYC).", "Together these used 6.5 vCPU-hours."]}}